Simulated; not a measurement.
{"formula": "C15H14FNO2", "space_group": "C2", "property": "band gap", "method": {"name": "HSE06, without phonons or spin–orbit coupling, but for the values that name the coupling", "program": "dft", "known_error": ""}, "notes": ["HSE06's band edges were sought on its k-mesh, at points where the ground state's bands lie at or near their edges, and where its own levels pointed to a narrower gap. So a place that symmetry doesn't fix is usually taken from those bands, and is only rough.", "Coordinates of k are in the reciprocal axes of the conventional cell."], "structure": {"cell": {"a": 19.687, "b": 5.386, "c": 12.637, "beta": 116.29}, "sites": [["C", "4c", 0.017, 0, 0.2757], ["C", "4c", 0.04, 0.049, 0.3959], ["C", "4c", 0.0342, 0.1669, 0.8138], ["C", "4c", 0.0454, 0.7906, 0.2415], ["C", "4c", 0.0902, 0.8917, 0.4807], ["C", "4c", 0.1009, 0.6426, 0.3292], ["C", "4c", 0.1119, 0.2903, 0.0093], ["C", "4c", 0.1212, 0.6901, 0.4474], ["C", "4c", 0.1793, 0.4669, 0.7464], ["C", "4c", 0.1771, 0.6852, 0.8023], ["C", "4c", 0.1858, 0.1688, 0.0907], ["C", "4c", 0.1863, 0.9437, 0.146], ["C", "4c", 0.193, 0.3282, 0.3755], ["C", "4c", 0.2461, 0.3415, 0.7716], ["C", "4c", 0.2545, 0.2845, 0.1152], ["H", "4c", 0.0163, 0.8622, 0.919], ["H", "4c", 0.0178, 0.2116, 0.4204], ["H", "4c", 0.0486, 0.3407, 0.7836], ["H", "4c", 0.084, 0.3593, 0.0621], ["H", "4c", 0.1064, 0.9249, 0.5733], ["H", "4c", 0.1226, 0.4515, 0.9657], ["H", "4c", 0.1233, 0.775, 0.7814], ["H", "4c", 0.1335, 0.849, 0.1263], ["H", "4c", 0.1611, 0.5695, 0.5146], ["H", "4c", 0.1751, 0.2163, 0.4309], ["H", "4c", 0.2137, 0.2075, 0.3274], ["H", "4c", 0.2378, 0.4563, 0.431], ["H", "4c", 0.2451, 0.1687, 0.7271], ["H", "4c", 0.2549, 0.4557, 0.0703], ["O", "4c", 0.0226, 0.7305, 0.1281], ["O", "4c", 0.1306, 0.4597, 0.2885], ["N", "4c", 0.0613, 0.1147, 0.9239], ["F", "4c", 0.1136, 0.3713, 0.6635]], "relaxed_in": "r²SCAN+rVV10", "starting_structure": "a measured one from the Crystallography Open Database"}, "values": {"band_gap_eV": 3.54, "gap_type": "indirect", "valence_top_at": "zone-boundary point k = (0.5, 0.5, 0)", "conduction_bottom_at": "zone-boundary point k = (1, 0, 0)", "least_direct_gap_eV": 3.75, "least_direct_gap_at": "near k = (1, 0.33, 0)", "band_gap_with_spin_orbit_eV": 3.54}, "ground_state": {"method": "r²SCAN+rVV10", "program": "dft", "energy_above_hull_meV_per_atom": 245, "band_gap_eV": 2.73, "magnetic_order": "none"}, "notes_on_the_results": {"notes": ["Spin–orbit coupling doesn't change the gap in r²SCAN on this structure, and so is taken not to change HSE06's.", "The remaining notes are on the crystal's structure and ground state.", "Its volume ends 8% smaller than in the measured structure from which it began. The calculation leaves out thermal and zero-point expansion."]}, "run_times": {"this_property": ["HSE06 single point with band energies (66 atoms, 24 k-points, bands at 4 k-points): 97 s on 32 vCPUs (Intel Xeon).", "r²SCAN single point, 2 runs (66 atoms): 8 s (24 k-points) and 23 s (81 k-points) on 16 vCPUs (AMD EPYC).", "r²SCAN single point with band energies, 3 runs (66 atoms, 24 k-points): from 12 s (bands at 15 k-points) to 42 s (bands at 63 k-points) on 16 vCPUs (AMD EPYC), summing to 88 s.", "r²SCAN+SOC single point with band energies (66 atoms, 24 k-points, with a search for the band edges over many further k-points): 2.0 min on 16 vCPUs (AMD EPYC).", "Together these used 1.9 vCPU-hours.", "Of these, the runs added for a study of the band edges with spin–orbit coupling (methods run: r²SCAN, r²SCAN+SOC) used 63 vCPU-minutes.", "A calculation may also rest on runs that weren't added for it."]}}